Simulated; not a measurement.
{"property": "hyperfine couplings of a paramagnetic defect, as ESR and ENDOR would see them", "host": "β-Si₃N₄", "formula": "Si3N4", "defect": "B on a site of Si next to C on a site of Si", "symbol": "B_Si–C_Si", "charge": 1, "spin_S": "1", "method": "Every coupling is calculated by DFT, and not measured, in the plane-wave PAW program VASP 6.6.1 (a patched build), with the tensors as in Szász, Hornos, Marsman and Gali (Phys. Rev. B 88, 075202). Each is under its method's name: the screened hybrid HSE06; DD-PBE0, an unscreened hybrid with a share of 1/ε∞ = 0.248 of exact exchange (with ε∞ from r²SCAN in our DFT code); the meta-GGA r²SCAN; or the GGA PBEsol. With less exact exchange a trapped carrier tends to spread further. The cell has 168 sites, on r²SCAN's lattice from our DFT code, with the Γ point alone, a cutoff of 400 eV and the PAW files B, C, N and Si_GW. The starting structure and the spin came from an earlier search over sites, shapes and spins, in r²SCAN and HSE06 in our DFT code. HSE06 relaxed it at that spin, aiming at forces under 0.05 eV/Å. Each method was then made self-consistent at that one structure and spin, from HSE06's orbitals. The contact term includes VASP's perturbative term for the core's polarisation at B, C and N, which VASP finds with a GGA's potential in every method. It leaves out the frozen core's polarisation at Si. The calculation is scalar-relativistic, with no spin–orbit coupling, and so has no g shift and no orbital term. It has no vibrations either. Nuclear spins, moments and abundances are from EasySpin's table, after Stone (IAEA INDC(NDS)-0658 and 0650).", "lab_check": "For nuclei other than transition-metal guests' own, the method passed its check against 73 measured couplings of 45 centres: HSE06's median error in a coupling's size was 7%, with 65 within 30%. DD-PBE0's was 7%, r²SCAN's 10% and PBEsol's 19%. HSE06's median error in 16 measured quadrupole couplings' sizes was 8%, and 58 of 71 centres had the point group of their source's model. Signs weren't checked, and many of the measured values were read from abstracts or from others' tables. Another 8 measured centres have no finished calculation.", "known_error": "In tests in HSE06 on a few centres, the largest coupling of the atom with the most spin changed by up to 7% in a cell twice as large (5 centres, in SiC, AlN, Si₃N₄ and HfO₂), by up to 3% with a higher cutoff and finer grids (9 centres), and by under 1% when relaxed further (10). In the first two of those tests, weaker couplings changed by up to 11% and 6%. All of those were at the Γ point. For five more centres in smaller cells of InGaZnO₄, In₂O₃ and ZnO, three of them at a mean-value point, the higher cutoff and finer grids changed none by over 4%. In narrower gaps the spin reaches further, and the errors are larger: for Se⁺ in Si, in PBEsol, 512 sites on a mesh changed the nearest Si's coupling by about 20%, and a weaker one by over a factor of two. Each PAW file was tested on a few small radicals or free ions, against all-electron X2C in PySCF in the same functional, with the coupling's operator by our own code. Each isotope below has VASP's error in a for the worst test with s-like spin, and for the worst with pure p or d spin, whose a comes from polarisation alone, where there was such a test. Those errors are percentages of the all-electron HSE06 value, and a positive one lies on the side away from zero. With p or d spin, much of r²SCAN's and PBEsol's difference from HSE06 in a is this error in the core's treatment, so b and the atoms' spins compare the functionals more fairly. The field gradients weren't tested in that way. Quadrupole couplings of B, Zn, Ga, Ge and In may be somewhat off. Searching 61 defects again, with three times the random moves, found a lower state at 7 of their 183 stable charges (4%).", "definitions": "Couplings are for H = S·A·I, with the state's whole spin S, and include the sign of the isotope's magnetic moment. The isotropic part a is the contact term. The axial part b is half of the dipolar principal value of largest size, so an axial tensor has a + 2b along its axis and a − b across it. At g = 2, 28.0 MHz splits a line by 1 mT. Vzz is the electric field gradient's principal value of largest size, and η is |Vxx − Vyy|/|Vzz|. In the methods other than HSE06, b and Vzz are from the principal values whose axes lie nearest to HSE06's. An atom's spin is the net spin, in electrons, of all the space that is nearer to it than to any other atom, so a vacancy's is shared among its neighbours. The parts by angular momentum are those within its PAW sphere, which misses much of a diffuse orbital and can take in some of a neighbour's. Places are in Å from the defect's middle. They and the axes are in the Cartesian frame of the primitive cell below. A small v is a vacancy.", "structure_in_HSE06": {"in_words": "One C lies 0.69 Å from a 4-fold site of Si, with 3 N at 1.37 to 1.39 Å. One B lies on a 4-fold site of Si, with 4 N at 1.55 to 1.61 Å. Those two atoms are 3.82 Å apart.", "atoms_as_element_x_y_z_spin": ["C -1.89 0.28 0.00 0.00", "B 1.89 -0.28 0.00 -0.02", "N -2.63 -0.87 0.00 0.01", "N -1.53 0.86 -1.22 0.00", "N -1.53 0.86 1.22 0.00", "N 1.55 1.23 0.00 0.01", "N 2.55 -0.76 -1.34 0.09", "N 2.55 -0.76 1.35 0.09", "N 0.56 -1.19 0.00 1.55"]}, "spin_on_all_atoms_by_element": {"HSE06": {"B": -0.02, "C": 0.0, "N": 2.0, "Si": 0.02}, "DD-PBE0": {"B": -0.02, "C": 0.0, "N": 2.0, "Si": 0.02}, "r²SCAN": {"B": -0.03, "C": 0.0, "N": 2.0, "Si": 0.02}, "PBEsol": {"B": -0.01, "C": 0.01, "N": 1.96, "Si": 0.05}}, "isotopes": {"¹¹B": {"I": "3/2", "γ/2π_MHz/T": 13.663, "Q_barn": 0.04059, "natural_abundance_percent": 80.1, "tests_on_radicals": {"with s-like spin": {"all_electron_a_in_HSE06_MHz": 375, "VASP's_error_percent": {"HSE06": 1, "r²SCAN": 2, "PBEsol": 4}}, "with pure p spin": {"all_electron_a_in_HSE06_MHz": -22.0, "VASP's_error_percent": {"HSE06": 99, "r²SCAN": -81, "PBEsol": 5}}, "VASP's_error_in_b_in_HSE06_percent": 2}}, "¹³C": {"I": "1/2", "γ/2π_MHz/T": 10.708, "natural_abundance_percent": 1.07, "tests_on_radicals": {"with s-like spin": {"all_electron_a_in_HSE06_MHz": 288, "VASP's_error_percent": {"HSE06": 1, "r²SCAN": 9, "PBEsol": 5}}, "with pure p spin": {"all_electron_a_in_HSE06_MHz": 83.2, "VASP's_error_percent": {"HSE06": 5, "r²SCAN": 40, "PBEsol": 19}}, "VASP's_error_in_b_in_HSE06_percent": 3}}, "¹⁴N": {"I": "1", "γ/2π_MHz/T": 3.078, "Q_barn": 0.02044, "natural_abundance_percent": 99.632, "tests_on_radicals": {"with s-like spin": {"all_electron_a_in_HSE06_MHz": 127, "VASP's_error_percent": {"HSE06": 2, "r²SCAN": 13, "PBEsol": 5}}, "with pure p spin": {"all_electron_a_in_HSE06_MHz": 26.2, "VASP's_error_percent": {"HSE06": 6, "r²SCAN": 67, "PBEsol": 22}}, "VASP's_error_in_b_in_HSE06_percent": 3}}, "²⁹Si": {"I": "1/2", "γ/2π_MHz/T": -8.465, "natural_abundance_percent": 4.6832, "tests_on_radicals": {"with s-like spin": {"all_electron_a_in_HSE06_MHz": -416, "VASP's_error_percent": {"HSE06": 1, "r²SCAN": -5, "PBEsol": 2}}, "with pure p spin": {"all_electron_a_in_HSE06_MHz": -145, "VASP's_error_percent": {"HSE06": 3, "r²SCAN": -15, "PBEsol": 8}}, "VASP's_error_in_b_in_HSE06_percent": -1}}}, "about_the_shells": "No symmetry was imposed on the runs. The approximate point group has those of the crystal's operations that keep the nearby atoms within 0.07 Å (0.2 Å in a flexible network, if its bonds match), and the main spins and their couplings within 15%, in HSE06 or on a mesh if one was run. Spins and tensors are averaged over it, since the supercell and its k-point often have less symmetry than the defect. Where they split like nuclei by more than that, the group found is too low. A shell is the nuclei of one element that lie about as far from the defect's middle and whose principal values match within about 5% of the largest, by symmetry or by chance. Its values are their mean, and its place, neighbours and axis are those of one of them. Only the defect's own atoms, those with the most spin and the most strongly coupled are given, and none that lies nearly as close to the defect's image in the next cell. The values are for one frozen structure, whose spin can be gathered on fewer atoms than ESR finds. A real centre that hops or tunnels between like distortions shows their average, and one on another of the host's sites may differ.", "approximate_point_group": "Cs", "shells": [{"nucleus": "¹¹B", "count": 1, "role": "the defect's own", "place_Å": "1.89 -0.28 0.00", "from_the_nearest_atom_with_the_most_spin_Å": 1.61, "neighbours": "4 N at 1.55 to 1.61 Å", "spin_on_each_atom": {"HSE06": -0.018, "DD-PBE0": -0.018, "r²SCAN": -0.025, "PBEsol": -0.011}, "spin_in_its_sphere_in_HSE06": {"s": -0.007, "p": -0.02}, "isotropic_a_MHz": {"HSE06": -14.5, "DD-PBE0": -14.5, "r²SCAN": -17.6, "PBEsol": -11.4}, "core's_part_of_a_in_HSE06_MHz": 1.38, "axial_b_MHz": {"HSE06": 2.73, "DD-PBE0": 2.74, "r²SCAN": 2.39, "PBEsol": 2.32}, "principal_values_in_HSE06_MHz": [-17.5, -17.0, -9.07], "axis_of_b_in_HSE06": "0.80 0.61 0.00", "quadrupole_coupling_eQVzz/h_MHz": {"HSE06": 1.01, "DD-PBE0": 1.02, "r²SCAN": 0.92, "PBEsol": 0.72}, "η_in_HSE06": 0.15}, {"nucleus": "¹³C", "count": 1, "role": "the defect's own", "place_Å": "-1.89 0.28 0.00", "from_the_nearest_atom_with_the_most_spin_Å": 2.85, "neighbours": "3 N at 1.37 to 1.39 Å", "spin_on_each_atom": {"HSE06": 0.003, "DD-PBE0": 0.003, "r²SCAN": 0.003, "PBEsol": 0.005}, "spin_in_its_sphere_in_HSE06": {"p": -0.001}, "isotropic_a_MHz": {"HSE06": 0.53, "DD-PBE0": 0.54, "r²SCAN": 0.55, "PBEsol": 0.41}, "core's_part_of_a_in_HSE06_MHz": 0.09, "axial_b_MHz": {"HSE06": 0.65, "DD-PBE0": 0.65, "r²SCAN": 0.61, "PBEsol": 0.61}, "principal_values_in_HSE06_MHz": [1.83, -0.14, -0.11], "axis_of_b_in_HSE06": "0.86 -0.50 0.00"}, {"nucleus": "¹⁴N", "count": 1, "role": "the one with the most spin in HSE06", "place_Å": "0.56 -1.19 0.00", "neighbours": "1 B at 1.61 Å and 1 Si at 1.81 Å", "spin_on_each_atom": {"HSE06": 1.545, "DD-PBE0": 1.547, "r²SCAN": 1.478, "PBEsol": 1.334}, "spin_in_its_sphere_in_HSE06": {"s": 0.039, "p": 1.055}, "isotropic_a_MHz": {"HSE06": 26.3, "DD-PBE0": 26.0, "r²SCAN": 47.0, "PBEsol": 18.6}, "core's_part_of_a_in_HSE06_MHz": -40.1, "axial_b_MHz": {"HSE06": -20.0, "DD-PBE0": -20.1, "r²SCAN": -19.3, "PBEsol": -16.9}, "principal_values_in_HSE06_MHz": [47.3, 45.4, -13.8], "axis_of_b_in_HSE06": "0.59 0.80 0.00", "quadrupole_coupling_eQVzz/h_MHz": {"HSE06": -3.25, "DD-PBE0": -3.27, "r²SCAN": -2.89, "PBEsol": -2.31}, "η_in_HSE06": 0.05}, {"nucleus": "²⁹Si", "count": 1, "place_Å": "-0.05 -2.89 0.00", "from_the_nearest_atom_with_the_most_spin_Å": 1.81, "neighbours": "4 N at 1.70 to 1.81 Å", "spin_on_each_atom": {"HSE06": 0.005, "DD-PBE0": 0.005, "r²SCAN": 0.0, "PBEsol": 0.012}, "spin_in_its_sphere_in_HSE06": {"s": -0.005, "p": -0.012, "d": 0.01}, "isotropic_a_MHz": {"HSE06": 21.3, "DD-PBE0": 21.3, "r²SCAN": 22.9, "PBEsol": 17.2}, "axial_b_MHz": {"HSE06": 0.63, "DD-PBE0": 0.63, "r²SCAN": 0.55, "PBEsol": 0.63}, "principal_values_in_HSE06_MHz": [22.6, 21.2, 20.2]}, {"nucleus": "¹⁴N", "count": 2, "place_Å": "2.55 -0.76 1.35", "from_the_nearest_atom_with_the_most_spin_Å": 2.45, "neighbours": "1 B at 1.57 Å and 2 Si at 1.73 Å", "spin_on_each_atom": {"HSE06": 0.095, "DD-PBE0": 0.094, "r²SCAN": 0.108, "PBEsol": 0.121}, "spin_in_its_sphere_in_HSE06": {"s": 0.005, "p": 0.068}, "isotropic_a_MHz": {"HSE06": 6.05, "DD-PBE0": 6.05, "r²SCAN": 6.88, "PBEsol": 4.8}, "core's_part_of_a_in_HSE06_MHz": -2.53, "axial_b_MHz": {"HSE06": 2.75, "DD-PBE0": 2.73, "r²SCAN": 3.06, "PBEsol": 3.19}, "principal_values_in_HSE06_MHz": [11.5, 3.39, 3.22], "axis_of_b_in_HSE06": "0.71 0.53 0.46", "quadrupole_coupling_eQVzz/h_MHz": {"HSE06": -2.19, "DD-PBE0": -2.2, "r²SCAN": -2.02, "PBEsol": -1.8}, "η_in_HSE06": 0.45}, {"nucleus": "¹⁴N", "count": 1, "place_Å": "1.49 -3.61 -0.01", "from_the_nearest_atom_with_the_most_spin_Å": 2.59, "neighbours": "3 Si at 1.70 to 1.73 Å", "spin_on_each_atom": {"HSE06": 0.077, "DD-PBE0": 0.076, "r²SCAN": 0.085, "PBEsol": 0.09}, "spin_in_its_sphere_in_HSE06": {"s": 0.003, "p": 0.057}, "isotropic_a_MHz": {"HSE06": 3.44, "DD-PBE0": 3.43, "r²SCAN": 4.06, "PBEsol": 2.51}, "core's_part_of_a_in_HSE06_MHz": -2.16, "axial_b_MHz": {"HSE06": 2.34, "DD-PBE0": 2.33, "r²SCAN": 2.54, "PBEsol": 2.45}, "principal_values_in_HSE06_MHz": [8.11, 1.15, 1.05], "axis_of_b_in_HSE06": "-0.06 1.00 0.00", "quadrupole_coupling_eQVzz/h_MHz": {"HSE06": -2.01, "DD-PBE0": -2.02, "r²SCAN": -1.87, "PBEsol": -1.77}, "η_in_HSE06": 0.19}, {"nucleus": "¹⁴N", "count": 2, "place_Å": "0.10 -1.05 -2.75", "from_the_nearest_atom_with_the_most_spin_Å": 2.79, "neighbours": "3 Si at 1.73 to 1.75 Å", "spin_on_each_atom": {"HSE06": 0.053, "DD-PBE0": 0.053, "r²SCAN": 0.06, "PBEsol": 0.07}, "spin_in_its_sphere_in_HSE06": {"s": 0.002, "p": 0.039}, "isotropic_a_MHz": {"HSE06": 2.4, "DD-PBE0": 2.38, "r²SCAN": 3.14, "PBEsol": 2.02}, "core's_part_of_a_in_HSE06_MHz": -1.5, "axial_b_MHz": {"HSE06": 1.68, "DD-PBE0": 1.68, "r²SCAN": 1.87, "PBEsol": 1.98}, "principal_values_in_HSE06_MHz": [5.76, 0.73, 0.7], "axis_of_b_in_HSE06": "0.06 -0.04 1.00", "quadrupole_coupling_eQVzz/h_MHz": {"HSE06": -1.97, "DD-PBE0": -1.98, "r²SCAN": -1.9, "PBEsol": -1.72}, "η_in_HSE06": 0.23}, {"nucleus": "²⁹Si", "count": 2, "place_Å": "1.71 -0.38 -2.81", "from_the_nearest_atom_with_the_most_spin_Å": 3.15, "neighbours": "4 N at 1.73 to 1.75 Å", "spin_on_each_atom": {"HSE06": 0.001, "DD-PBE0": 0.001, "r²SCAN": 0.001, "PBEsol": 0.003}, "spin_in_its_sphere_in_HSE06": {"s": -0.001, "p": -0.001, "d": 0.001}, "isotropic_a_MHz": {"HSE06": 3.16, "DD-PBE0": 3.14, "r²SCAN": 3.74, "PBEsol": 3.33}, "axial_b_MHz": {"HSE06": -0.5, "DD-PBE0": -0.5, "r²SCAN": -0.51, "PBEsol": -0.48}, "principal_values_in_HSE06_MHz": [3.69, 3.62, 2.15], "axis_of_b_in_HSE06": "-0.50 -0.34 0.79"}], "zero_field_splitting": {"about": "It's for H = D(Sz² − S(S+1)/3) + E(Sx² − Sy²), and has only the electrons' magnetic dipole interaction, in one spin-polarised determinant. That leaves out spin–orbit coupling, which matters beside heavier atoms, or where two spins share one atom or a diatomic. It isn't corrected for spin contamination, which can change it by tens of per cent. A D or an E under about 150 MHz can be wholly the supercell's, and where E is near D/3, D's sign means little. Unless symmetry makes it zero, a small E beside a large D is rough, and is given only as a bound. It missed its check against 8 measured centres in diamond, SiC and h-BN: HSE06's median error in D's size was 42%, with 6 too large, and PBEsol's was 23%.", "D_MHz": {"HSE06": 41427, "DD-PBE0": 41563, "r²SCAN": 39460, "PBEsol": 29592}, "size_of_E_MHz": {"HSE06": "under 490", "DD-PBE0": "under 490", "r²SCAN": "under 580", "PBEsol": "under 400"}, "axis_in_HSE06": "0.60 0.80 0.00"}, "agreement_between_methods": {"about": "Each is against HSE06. The overlap is 1 − Σ|s − s′|/Σ(|s| + |s′|) over all atoms, and is 1 where their spins are the same. The counts and the mean are over the shells above that have a principal value of 5 MHz or more in HSE06, and the mean is of the changes' sizes, in the principal value whose axis lies nearest to that of HSE06's largest. DD-PBE0 has nearly HSE06's share of exact exchange in this host, so their agreement is little test.", "DD-PBE0": {"overlap_of_the_atoms'_spins": 1.0, "shells_with_the_same_sign_of_a": "6 of 6", "same_strongest_shell": true, "mean_change_in_the_largest_principal_value_percent": 0}, "r²SCAN": {"overlap_of_the_atoms'_spins": 0.96, "shells_with_the_same_sign_of_a": "6 of 6", "same_strongest_shell": true, "mean_change_in_the_largest_principal_value_percent": 18}, "PBEsol": {"overlap_of_the_atoms'_spins": 0.9, "shells_with_the_same_sign_of_a": "6 of 6", "same_strongest_shell": true, "mean_change_in_the_largest_principal_value_percent": 13}}, "host_crystal": {"space_group": "P6_3/m", "primitive_cell_Å": ["0.0000 0.0000 -2.9061", "3.8027 -6.5865 0.0000", "-7.6055 0.0000 0.0000"], "supercell_matrix": [[0, 2, 1], [0, 1, -1], [-4, -1, 0]], "nearest_image_Å": 13.2}, "run_times": ["a rough start in PBEsol or PBEsol+U, an HSE06 relaxation, and the couplings in HSE06 and then in the three other methods, in VASP (168 atoms): 3,593 s on 16 vCPUs (Intel Xeon)."]}